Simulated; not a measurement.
{"formula": "In7GaP8", "space_group": "F-43m", "property": "point defect", "of": {"defect": "P vacancy", "site": ["P", "16e", 0.875, 0.875, 0.875]}, "method": {"name": "DD-RSH-CAM supercell at one k-point, with the atoms held where r²SCAN+rVV10 left them after a search in PBEsol, and corrected for its size", "program": "VASP 6.6.1, with our DFT code for the band gap and the permittivities, and pydefect 0.10.1 for the correction", "known_error": "Seven anion vacancies' levels were 0.2 eV from measured ones on average."}, "notes": ["VASP then ran DD-RSH-CAM on four of the defect's structures and on the perfect cell, with the atoms held. Those are the states that were stable in r²SCAN or might become so, and the hybrid hasn't tested any other charge. The valence-band top is the perfect cell's highest level, moved by r²SCAN's step from its k-point to the true top, and the gap of 1.5 eV is DD-RSH-CAM's by our DFT code. DD-RSH-CAM's share of exact exchange falls from 100% at short range to 10% at long range, which is the inverse of the crystal's electronic permittivity, and is half way between at 0.4 Å."], "caution": "Some of these results are doubtful; see the notes after them.", "values": {"host_band_gap_eV": 1.46, "stable_charges": [1, 0, -1], "transition_levels": [{"charges": "+1/0", "above_valence_band_eV": 1.13, "below_conduction_band_eV": 0.33}, {"charges": "0/-1", "above_valence_band_eV": 1.17, "below_conduction_band_eV": 0.29}]}, "structure": {"cell": {"a": 11.661}, "sites": [["In", "4a", 0, 0, 0], ["In", "24g", 0.0004, 0.25, 0.25], ["Ga", "4b", 0.5, 0.5, 0.5], ["P", "16e", 0.3804, 0.3804, 0.3804], ["P", "16e", 0.875, 0.875, 0.875]], "relaxed_in": "r²SCAN+rVV10", "starting_structure": "an ordered model of a disordered alloy, made by putting other elements into a structure from the Materials Project or the Crystallography Open Database and relaxing it with the learned potential PET-OMat"}, "ground_state": {"method": "r²SCAN+rVV10", "program": "our DFT code", "energy_above_hull_meV_per_atom": 14, "magnetic_order": "none"}, "notes_on_the_results": {"notes": ["Charges from +3 to −3 were calculated, in a supercell of 64 atoms whose images lie 11.7 Å apart. There, at one mean-value k-point, away from Γ, VASP relaxed 19 defect structures with PBEsol, and then, with r²SCAN+rVV10, the best at each charge that the defect held. A relaxation stops, often at its first step in the second functional, once it is predicted to gain under 4 meV more in the first or 8 meV in the second, and that gain is counted. One that runs out of steps may have up to 50 meV left. The size correction (after Kumagai and Oba) uses a static permittivity of 12.5. Of two sites it is on the one that is lowest at a charge of +3, by 0.32 eV in PBEsol. Its other charges were started only there, and on another site its levels may differ.", "As the Fermi level rises through the gap, the defect's charge goes from +1 to 0, then −1. (+1/0) lies 1.13 eV above the valence-band top and 0.33 eV below the conduction-band bottom. (0/−1) lies 1.17 eV above the valence-band top and 0.29 eV below the conduction-band bottom.", "Counting from the valence-band top, the study from r²SCAN+rVV10's energies, in HSE06's gap of 1.4 eV, has (+1/0) at 0.98 eV; (0/−1) at 1.03 eV. That puts (+1/0) 0.42 eV and (0/−1) 0.38 eV below HSE06's conduction-band bottom.", "At a charge of +1, its 4 nearest In (at first 2.53 Å away) move by up to 0.4 Å outwards and 0.5 Å inwards. At a charge of 0, with one unpaired electron and 37% of the atoms' spin on one In, its 4 nearest In (at first 2.53 Å away) move by 0.2 to 0.6 Å inwards. At a charge of −1, its 4 nearest In (at first 2.53 Å away) move by 0.3 to 0.5 Å inwards.", "The charge 0 is stable by only 0.02 eV, which is within this method's error, so it may not be stable at all.", "The remaining notes are on the crystal's structure and ground state.", "At its size, the gap in r²SCAN+rVV10 is typically 20 to 40% too narrow, by our tests, and can be under half the real one."]}, "run_times": {"this_property": ["Our DFT code, r²SCAN DFPT permittivity and Born charges with their ground state (16 atoms, 4×4×4 k-mesh, 6×6×6 k-mesh for the density and further k-points of its own for the field's response): 37 s on 16 vCPUs (AMD EPYC).", "Our DFT code, RPA@r²SCAN dielectric matrix at one q-point with its ground state (16 atoms, 1 k-point, 1,654 empty bands, 150 eV screening cutoff): 19 s on 16 vCPUs (AMD EPYC).", "Our DFT code, DD-RSH-CAM single point (16 atoms, 4×4×4 k-mesh): 44 s on 16 vCPUs (AMD EPYC).", "Our DFT code, r²SCAN single point, 2 runs (16 atoms): 5 s (3×3×3 k-mesh) and 8 s (5×5×5 k-mesh) on 4 vCPUs (AMD EPYC).", "Our DFT code, r²SCAN single point with band energies, 3 runs (16 atoms): from 6 s (3×3×3 k-mesh, bands at 2 k-points) to 12 s (3×3×3 k-mesh, bands at 22 k-points) on 4 vCPUs (AMD EPYC), summing to 28 s.", "Our DFT code, HSE06 single point (16 atoms, 4×4×4 k-mesh): 46 s on 16 vCPUs (AMD EPYC).", "Our DFT code, r²SCAN DFPT Γ-point phonons, permittivity and Born charges with their ground state (16 atoms, 4×4×4 k-mesh, 6×6×6 k-mesh for the density and further k-points of its own for the field's response): 83 s on 16 vCPUs (AMD EPYC).", "pydefect, finite-size charge corrections, 23 runs: 2 to 3 s each on 4 vCPUs, summing to 48 s.", "Its runs, timed or not, include those on the perfect crystal, and the semilocal search for the defect's structures."]}}